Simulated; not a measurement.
{"formula": "Zn2TeSe", "space_group": "P3m1", "property": "point defect", "of": {"defect": "N on Te's site"}, "method": {"name": "HSE06 supercell at one k-point, with the atoms held where r²SCAN+rVV10 left them after a search in PBEsol, and corrected for its size", "program": "VASP 6.6.1, with our DFT code for the band gap and the permittivities, and pydefect 0.10.1 for the correction"}, "notes": ["Charges from +1 to −1 were calculated, in a supercell of 48 atoms whose images lie 10.7 Å apart. There, at one mean-value k-point, away from Γ, VASP relaxed eight defect structures with PBEsol, and then, with r²SCAN+rVV10, the best at each charge that the defect held. A relaxation stops, often at its first step in the second functional, once it is predicted to gain under 4 meV more in the first or 8 meV in the second, and that gain is counted. One that runs out of steps may have up to 50 meV left. The size correction (after Kumagai and Oba) uses a static permittivity of 9.7 to 10.1 by axis.", "Only the nearest neighbours are listed, so longer bonds may be left out.", "A shallow level's depth isn't the hybrid's own, since the model takes its mass and permittivity from the study in r²SCAN.", "The remaining notes are on the crystal's structure and ground state.", "Without spin–orbit coupling, a narrow gap in r²SCAN+rVV10 of a compound of Sb, Te, Hg or Tl can be too wide as well as too narrow.", "With spin–orbit coupling a gap in r²SCAN+rVV10 is usually too narrow, so it needn't be nearer the real one than the gap without."], "caution": "Some of these results are doubtful; see the notes after them.", "values": {"host_band_gap_eV": 1.5, "stable_charges": [0, -1], "transition_levels": [{"charges": "0/-1", "above_valence_band_eV": 0.08, "below_conduction_band_eV": 1.42, "kind": "shallow acceptor"}]}, "structure": {"cell": {"a": 4.139, "c": 6.809}, "sites": [["Zn", "1a", 0, 0, 0], ["Zn", "1b", "1/3", "2/3", 0.4679], ["Te", "1a", 0, 0, 0.613], ["Se", "1b", "1/3", "2/3", 0.1092]], "relaxed_in": "r²SCAN+rVV10", "starting_structure": "a calculated one from the Alexandria database"}, "ground_state": {"method": "r²SCAN+rVV10", "program": "our DFT code", "energy_above_hull_meV_per_atom": 36, "magnetic_order": "none"}, "notes_on_the_results": {"notes": ["VASP then ran HSE06 on two of the defect's structures and on the perfect cell, with the atoms held. Those are the states that were stable in r²SCAN or might become so, and the hybrid hasn't tested any other charge. The valence-band top is the perfect cell's highest level, moved by r²SCAN's step from its k-point to the true top, and the gap of 1.5 eV is HSE06's by our DFT code. These values leave out spin–orbit coupling, which narrows the ground state's gap by 0.26 eV.", "As the Fermi level rises through the gap, the defect's charge goes from 0 to −1. (0/−1) is shallow: no deeper state of its hole was found, and a hydrogen-like model with a calculated band mass of 0.56 free-electron masses binds it by roughly 0.079 eV. No positive state was found to be stable in the gap.", "Counting from the valence-band top, the study from r²SCAN+rVV10's energies, in the same gap, has (0/−1) shallow, about 0.079 eV from the valence-band top by a hydrogen-like model.", "At a charge of −1, it has 4 Zn at 1.96 to 1.99 Å, where Te had 4 Zn at 2.59 to 2.63 Å.", "In HSE06 some of the charge is in a band at a charge of 0, so that state is left out.", "These further numbers aren't settled. A state at a charge of 0 isn't counted, since some of the charge is in a band. If it is counted, then by HSE06's own states, at 0 and −1, (0/−1) lies 0.04 eV inside the valence band. The energy of so spread a hole depends on the cell. At its one k-point, the perfect crystal's highest filled level lies 0.29 eV below the valence-band top, and the hole gains up to 0.11 eV by exchange with itself.", "The remaining notes are on the crystal's structure and ground state.", "Another structure of this formula, one from Alexandria in space group I-42d, lies 22 meV per atom below the crystal."], "on_the_method": {"known_error": "Only two deep acceptors' levels were checked, which were 0.06 and 0.13 eV deeper than measured."}}, "run_times": {"this_property": ["Our DFT code, r²SCAN single point, 2 runs (4 atoms): 5 s (144 k-points) and 7 s (450 k-points) on 4 vCPUs (AMD EPYC).", "Our DFT code, r²SCAN single point with band energies, 2 runs (4 atoms, 144 k-points): 5 s (bands at 4 k-points) and 9 s (bands at 82 k-points) on 4 vCPUs (AMD EPYC).", "Our DFT code, HSE06 single point (4 atoms, 196 k-points): 19 s on 16 vCPUs (AMD EPYC).", "Our DFT code, r²SCAN single point with band energies (4 atoms, 240 k-points, bands at 4 k-points): 5 s on 4 vCPUs (AMD EPYC).", "Our DFT code, r²SCAN DFPT Γ-point phonons, permittivity and Born charges with their ground state (4 atoms, 288 k-points, 972-point k-mesh for the density and further k-points of its own for the field's response): 25 s on 16 vCPUs (AMD EPYC).", "pydefect, finite-size charge corrections, 8 runs: 2 s each on 4 vCPUs (AMD EPYC), summing to 16 s.", "Its runs, timed or not, include those on the perfect crystal, and the semilocal search for the defect's structures."]}}